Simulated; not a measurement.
{"formula": "AgPSe3", "space_group": "P2_1/c", "property": "orbital make-up of the electronic states", "method": {"name": "r²SCAN+rVV10, with Löwdin's projections of the states", "program": "our DFT code", "known_error": "In our tests on 61 crystals, our DFT code and VASP agreed within 0.05 eV on a centre and 1 point on a share nine times in ten, but another choice of orbitals often changes a share by 10 to 60% of itself, and typically moves a centre by 0.1 eV, or by 0.3 for an early metal's d and 0.7 for a metal's p."}, "notes": ["Our DFT code projects the states on free atoms' orbitals, made orthogonal by Löwdin's method, and our own script averages over energy, so counts and shares are approximate.", "A shell's centre is the mean energy of the middle 80% of its filled states, over all its element's atoms, and its marks are the means around their 10% and 90% points. Its count includes its share of the bonds, so a formally empty shell has one too.", "Energies are from the Fermi level, and states are counted down to −12 eV, or −17 for P 3p and Se 4p. A shell may have gaps between its marks, so its centre is a mean and needn't be a level. Weight in a distant band can pull a mark far out, and the centre too.", "Densities of states are of both spins, and are converged to about 5%, except beside narrow peaks and in dips. Those at the Fermi level are averaged over about 0.1 eV, so beside a steep edge they take in its tail.", "The rest of the states lies in shells that aren't named, such as most elements' outer s, or in no orbital, as between the atoms. Most metals' empty p shells aren't projected on, so their neighbours' counts and shares take in part of that weight.", "These states are calculated without spin–orbit coupling, which would split Se 4p.", "The remaining notes are on the crystal's structure and ground state.", "r²SCAN+rVV10 puts Cu's and Ag's filled d levels too high, so such a compound's gap is typically 0.6 to 1.1 eV too narrow, and can close."], "caution": "The crystal's structure or ground state is in some doubt; see the notes after the results.", "values": {"filled_shells": {"Ag 4d": {"electrons_per_atom": 9.7, "centre_eV": -3.95, "lower_mark_eV": -5.0, "upper_mark_eV": -2.6}, "P 3p": {"electrons_per_atom": 3.1, "centre_eV": null, "lower_mark_eV": null, "upper_mark_eV": -2.5}, "Se 4p": {"electrons_per_atom": 4.4, "centre_eV": -2.72, "lower_mark_eV": -6.2, "upper_mark_eV": -0.5}}, "states_at_the_fermi_level_per_eV_per_atom": 0.19, "mean_states_per_eV_per_atom_in_ranges_from_the_fermi_level": {"−1.5 to 0 eV": 0.71, "−0.3 to 0 eV": 0.56, "0 to 0.3 eV": 0.26, "0 to 1.5 eV": 0.13}, "shares_at_the_fermi_level_percent": {"Se 4p": 81, "Ag 4d": 12, "P 3p": 2, "the rest": 5}, "states_at_the_fermi_level_per_eV_per_atom_of_its_element": {"Ag 4d": 0.12, "P 3p": 0.017, "Se 4p": 0.26}}, "structure": {"cell": {"a": 6.647, "b": 6.757, "c": 11.495, "beta": 114.64}, "sites": [["Ag", "4e", 0.2162, 0.1139, 0.1835], ["P", "4e", 0.3721, 0.6094, 0.4409], ["Se", "4e", 0.1191, 0.05, 0.7725], ["Se", "4e", 0.2126, 0.7184, 0.5596], ["Se", "4e", 0.4431, 0.1531, 0.6]], "relaxed_in": "r²SCAN+rVV10", "starting_structure": "a calculated one from the Alexandria database"}, "ground_state": {"method": "r²SCAN+rVV10", "program": "our DFT code", "energy_above_hull_meV_per_atom": 53, "magnetic_order": "none"}, "notes_on_the_results": {"notes": ["Part of P 3p lies far down, among the s bands, which pull its lower mark down to −13.4 eV, and can pull its centre too, which comes out at −6.61 eV, so neither is given as a value.", "Within 1.5 eV of the Fermi level the density of states, per eV and atom and averaged over about 0.1 eV, is highest (0.94) at −0.45 eV. Within 1.5 eV of the Fermi level it is lowest (0.000) at +1.40 eV.", "The remaining notes are on the crystal's structure and ground state.", "Another structure of this formula, one built by analogy in space group C2/m, lies 38 meV per atom below the crystal."]}, "run_times": {"this_property": ["Our DFT code, r²SCAN+rVV10 single point with density of states (20 atoms, 144 k-points, 700-point k-mesh for the density of states): 2.4 min on 16 vCPUs (Intel Xeon)."]}}